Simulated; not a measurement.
{"formula": "SnS2", "space_group": "Fd-3m", "property": "vacancy", "of": {"defect": "Sn vacancy", "charge": 0}, "method": {"name": "r²SCAN supercell, relaxed in a fixed cell", "program": "dft", "known_error": "In 25 pure metals the vacancy's energy was 0.3 eV from the measured one on average and up to 1.1 eV off, and five vacancies other than O's in compounds with a gap were 0.2 to 1.1 eV too low; no alloy or metallic compound was checked, and of magnetic compounds only two oxides, whose O vacancies were 0.3 and 0.9 eV too high."}, "notes": ["It is in a supercell of 60 atoms that repeats every 10.4 Å.", "In the compound the chemical potential of Sn is at most its element's, and wherever it is lower, the vacancy costs less by as much.", "Only the neutral defect was calculated, though in a crystal with a gap a charged one may cost less.", "The values leave out spin–orbit coupling.", "The remaining notes are on the crystal's structure and ground state.", "The gap in r²SCAN is typically 20 to 30% too narrow, by our tests."], "caution": "Some of these results are doubtful; see the notes after them.", "values": {"formation_energy_with_its_atom_put_in_its_element_eV": 3.74, "element_as": "grey Sn (space group Fd-3m)", "change_of_net_moment_muB": 0.0}, "structure": {"origin_choice": 2, "cell": {"a": 10.44}, "sites": [["Sn", "16c", 0, 0, 0], ["S", "32e", 0.2469, 0.2469, 0.2469]], "relaxed_in": "r²SCAN", "starting_structure": "a calculated one from the Materials Project"}, "ground_state": {"method": "r²SCAN", "program": "dft", "energy_above_hull_meV_per_atom": 0, "magnetic_order": "none"}, "notes_on_the_results": {"notes": ["With no atom moved, it would take 7.27 eV in a run without spin, and perhaps far less with spin.", "Relaxing moves the nearest atoms: 6 S by between 1.87 Å inwards and 0.29 Å outwards. That counts only the distance from the site, and the whole move is up to 2.29 Å. The distances that shorten by 0.4 Å or more, to under 3.6 Å, are 2 S–S from 3.69 to 2.09 Å, 1 S–Sn from 4.54 to 3.29 Å, 2 S–S from 3.60 to 3.11 Å and 1 S–S from 5.16 to 3.29 Å.", "The crystal's gap in r²SCAN is 1.53 eV, and the vacancy leaves 2.0 electrons in it, about 0.6 eV above the valence band. Further filled levels lie up to about 0.3 eV above the valence band.", "A learned potential (PET-OMat) gave DFT its first guess. It also pushed the atoms around this vacancy to look for other minima, and the lowest that it reached in that way led DFT to the form that counts. Such a search can miss a still lower one. Five further starting structures for DFT had a new bond or two between the vacancy's anions, or one anion moved into the empty site. Those gave no clearly lower form. Also relaxed: the same site from a starting structure with bonded anions, 0.87 eV higher (its largest move is S's 0.78 Å, its shortest new contact is S–S at 2.14 Å and its highest filled level lies about 0.5 eV above the valence band); the same site from a starting structure with bonded anions, 0.92 eV higher (its largest move is S's 0.84 Å, its shortest new contact is S–S at 2.14 Å and its highest filled level lies about 0.5 eV above the valence band); the same site from a starting structure with bonded anions, 1.05 eV higher (its largest move is S's 1.07 Å, its shortest new contact is S–S at 2.00 Å and its highest filled level lies about 0.6 eV above the valence band); the same site from a starting structure with bonded anions, 1.08 eV higher; the same site from the undistorted crystal, 2.34 eV higher."]}, "run_times": {"this_property": ["The learned potential PET-OMat, relaxations of a supercell with a vacancy (59 atoms, 1 defect position): 49 s on 16 vCPUs (AMD EPYC).", "r²SCAN relaxation in a fixed cell, 9 runs (4 k-points): from 9 s (59 atoms, 5 steps) to 40 s (59 atoms, 20 steps) on 16 vCPUs, summing to 4.1 min.", "r²SCAN single point, 18 runs (59 atoms): from 10 s (4 k-points) to 93 s (3×3×3 k-mesh) on 16 vCPUs, summing to 10 min.", "r²SCAN single point, 2 runs (12 atoms): 10 s (20 k-points) and 20 s (135 k-points) on 4 vCPUs (Intel Xeon).", "Together these used 4.1 vCPU-hours.", "Its runs, timed or not, include those on the perfect crystal, but not any shared ones behind its element's energy."]}}